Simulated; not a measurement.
{"formula": "Ca2Al2SnSi6O18(OH)2·2H2O", "space_group": "P2_1/c", "property": "refractive index and optical absorption", "method": {"name": "r²SCAN by independent particles, moved to HSE06's gap, without excitons, local fields, phonons or spin–orbit coupling", "program": "dft", "known_error": "In our tests on 54 crystals with direct gaps over 1.2 eV, it missed the refractive index measured below the gap by 3% on average, while Abbe numbers were about a quarter too high, and absorption near the edge was often only half the measured."}, "notes": ["The onsets share the error of HSE06's gap. In our tests on 19 crystals other than halides to which it gave over 6 eV, HSE06 missed the measured gap, mostly an edge of absorption, by 0.65 eV on average, and was usually too narrow.", "The remaining notes are on the crystal's structure and ground state.", "The gap in r²SCAN is typically 20 to 30% too narrow, by our tests."], "structure": {"cell": {"a": 7.468, "b": 7.732, "c": 15.802, "beta": 101.2}, "sites": [["Ca", "4e", 0.0018, 0.1867, 0.7991], ["Al", "4e", 0.3159, 0.5257, 0.2295], ["Sn", "2a", 0, 0, 0], ["H", "4e", 0.1663, 0.5268, 0.8787], ["H", "4e", 0.2113, 0.6356, 0.3591], ["H", "4e", 0.2815, 0.0135, 0.3093], ["Si", "4e", 0.2877, 0.6717, 0.0445], ["Si", "4e", 0.3088, 0.1483, 0.1663], ["Si", "4e", 0.3338, 0.216, 0.4923], ["O", "4e", 0.1415, 0.0241, 0.1241], ["O", "4e", 0.1554, 0.007, 0.3184], ["O", "4e", 0.1654, 0.6963, 0.4795], ["O", "4e", 0.162, 0.1701, 0.9459], ["O", "4e", 0.1782, 0.6068, 0.2984], ["O", "4e", 0.2288, 0.6476, 0.1369], ["O", "4e", 0.2357, 0.1875, 0.7143], ["O", "4e", 0.2701, 0.0141, 0.4931], ["O", "4e", 0.4114, 0.223, 0.0912], ["O", "4e", 0.4502, 0.0399, 0.237], ["O", "4e", 0.4964, 0.227, 0.4381]], "relaxed_in": "r²SCAN", "starting_structure": "a measured one from the Crystallography Open Database"}, "values": {"refractive_index_at_long_wavelengths": 1.57, "electronic_permittivity": 2.46, "refractive_index_at_589_nm": 1.58, "refractive_index_at_589_nm_by_polarisation": {"along b": 1.57, "at 23° from a": 1.57, "at 12° from c": 1.59}, "birefringence_at_long_wavelengths": 0.026, "birefringence_at_589_nm": 0.026, "abbe_number": 77, "onset_of_direct_absorption_at_1_per_μm_eV": 7.12, "onset_above_band_gap_eV": 0.7, "onset_of_direct_absorption_at_10_per_μm_eV": 7.85, "direct_absorption_at_589_nm_per_μm": 0, "efficiency_of_an_ideal_solar_cell_0.5_μm_thick_by_direct_absorption_percent": 0.0}, "ground_state": {"method": "r²SCAN", "program": "dft", "energy_above_hull_meV_per_atom": 0, "magnetic_order": "none"}, "notes_on_the_results": {"notes": ["Every transition is moved up by 1.18 eV, which makes the least direct gap 6.55 eV, as in HSE06. The band gap in HSE06 is 6.42 eV, and without phonons nothing is absorbed between the two.", "The transition across r²SCAN's least direct gap, at Γ, is forbidden or nearly so: its Kane energy 2|p|²/m is under 0.01 eV. The first transition at that point whose mean Kane energy is 1 eV or more lies 1.10 eV higher.", "Direct absorption that is under 1 per μm, but can still matter in a thick piece, begins at the least direct gap of 6.55 eV.", "Some polarisation reaches 1 per μm at 7.03 eV, and at 7.35 eV all of them do, a spread of 0.31 eV. The first polarisation lies along a and the last nearly perpendicular to the ab plane, 85° apart.", "Up to 14 eV, the mean ε₂, smoothed by 0.1 eV, has a peak of 3.0 at 11.4 eV."]}, "run_times": {"this_property": ["HSE06 single point with band energies (78 atoms, 9 k-points, bands at 7 k-points): 43 s on 32 vCPUs (AMD EPYC).", "r²SCAN single point with independent-particle optics (78 atoms, 24 k-points, 12-point k-mesh for the optics, 426 bands, k·p interpolation between the k-points): 84 s on 16 vCPUs (AMD EPYC).", "r²SCAN single point with independent-particle optics (78 atoms, 24 k-points, 1 k-point for the optics, 154 empty bands): 50 s on 16 vCPUs (AMD EPYC).", "Together these used 59 vCPU-minutes."]}}